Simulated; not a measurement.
{"series": "Selective deposition: a molecule's loss from a layer of AcOH [acetic acid] on amorphous SiO₂ with 4.1 OH per nm², by each co-reactant", "what_changes": "the co-reactant", "about": "These values are gathered from the members' own records, and the series may have further members that aren't given here. A pair of members is compared in the methods that have both. The methods disagree on it if two put it in opposite orders, each by more than any stated margin, and it's otherwise too close to tell if one is within that margin. Signs are counted likewise. A percentage is null where the mean size is within the margin. Agreement between methods doesn't show that they're right.", "quantities": [{"quantity": "the energy of the fastest reaction's top, from the reactants, in eV", "methods_and_checks": ["Each member is the first loss from one small, full layer, of a molecule from its better-held half (or of the nearest pairs, for a disulfide). A molecule's going back as it came is left out of the losses by heat. Which sorts were searched depends on what lies near those molecules, such as a proton of the face's, so a difference between members may be their packings' doing. A lower path, or another reaction altogether, may exist. Plane-wave PAW DFT on slabs in the DFT code. Learned potentials proposed the structures, r²SCAN+rVV10 converged them, and any other method is a single point on those. Energies have no zero-point terms. The fastest of the searched reactions is taken for each member, by transition-state theory at 250 °C and 10 Pa, so its sort can change along the series. No rate can exceed the gas's collisions with a site. A star marks what is bound to the surface, and an amorphous face is one small patch, whose sites may not be typical. A product can fall back until its by-product leaves, or until a further step uses it up, which is assumed to take a second. An H atom that splits off an arriving molecule on a metal is assumed not to return. This method's transition states missed our check against measurements: r²SCAN+rVV10 put 18 of 19, mostly of small molecules on silicon and metals, lower against the gas than experiments do, and was off by 0.38 eV on average (76% of their mean size, or 3.7 decades in a rate at 250 °C), and rev-vdW-DF2 by 0.30 eV (59%). A second check judged r²SCAN+rVV10's mean errors by pass marks that we fixed beforehand. Its measurements are mostly of small molecules, and its desorptions mostly of weakly bound ones, near 200 K. The 55 free-energy barriers to desorption from metals were 22% off, mostly too high, which passes, but is no better than guessing one value for all (rev-vdW-DF2 was 30% off, mostly too low, and misses). Without Au and Ag r²SCAN+rVV10's error is 32%, which would miss. The 31 on bare oxides and graphite were 18% off, which passes (rev-vdW-DF2 was 29% off, and misses). The 20 prefactors of desorption were 1.5 decades off, mostly too high, which only just passes, but is no better than guessing one value for all. The 16 free-energy barriers to a first reaction on metals were 26% off, mostly too low, which misses (rev-vdW-DF2 was 26% off, mostly too low, and misses). The 14 free-energy barriers to a layer's decomposition on metals were 51% off, mostly too high, which misses, and is no better than guessing one value for all (rev-vdW-DF2 was 50% off, and misses). The worst was four times too high, in a perfect layer that left its fragments no free site, and 3 more layers gave no value. The 10 chances that a precursor reacts at a collision were 4.2 decades off, too high in 8, which misses, and is no better than guessing one value for all (rev-vdW-DF2 was 4.0 decades off, too high in 8, and misses). About half of those references are our estimates from the dose that saturates a face, whereas the calculation is for its best site. The 12 chances that H₂ or CH₄ reacts at a collision with a metal were 1.6 decades off, too high in 12, which passes (rev-vdW-DF2 was 1.0 decades off, too high in 10, and passes). The 43 full layers' densities were 27% off, which misses. On metals the outcome was right for 42 of 43 molecules that react on heating, and 18 of 27 that leave whole, which misses. Another 5 of its slowest cases hadn't ended. No rate was checked for a precursor of Mo, Ru or Hf, on a native oxide, or for any precursor on a layer. These are calculated steps on ideal slabs, and no forecast of whether or where a film grows, even where the methods agree. A rule that we built on such steps called 22 of 50 published cases of selective deposition rightly (44%), where always saying “no selectivity” gets 25."], "members": [{"member": "H₂ [hydrogen]", "note": "C₂H₃O₂* + H₂ → AcOH + H*. The layer is crowded, in that its weakest molecule gains 0.3 eV less than a lone one in r²SCAN+rVV10. Any one molecule's loss can relieve that, so a fast loss may only thin the layer.", "r²SCAN+rVV10": 1.58, "rev-vdW-DF2": 1.58, "optB88-vdW": 1.64, "HSE06-D3(BJ)": 1.6, "ωB97M-V": 1.76}, {"member": "H₂O [water]", "note": "C₂H₃O₂* + H₂O → AcOH + OH*. One of its bonds parts where no saddle was located, so its saddle is that of another stage. The layer is crowded, in that its weakest molecule gains 0.3 eV less than a lone one in r²SCAN+rVV10. Any one molecule's loss can relieve that, so a fast loss may only thin the layer.", "r²SCAN+rVV10": -0.09, "rev-vdW-DF2": -0.03, "optB88-vdW": -0.02, "HSE06-D3(BJ)": 0.04, "ωB97M-V": 0.1}, {"member": "NH₃ [ammonia]", "note": "C₂H₃O₂* + NH₃ → AcOH + NH₂*. A stretch of its way has no located saddle, and a higher one may lie there. In r²SCAN+rVV10 its products lie 0.25 eV above that top, which can matter more to its rate. The layer is crowded, in that its weakest molecule gains 0.3 eV less than a lone one in r²SCAN+rVV10. Any one molecule's loss can relieve that, so a fast loss may only thin the layer.", "r²SCAN+rVV10": 0.24, "rev-vdW-DF2": 0.28, "optB88-vdW": 0.28, "HSE06-D3(BJ)": 0.32, "ωB97M-V": 0.37}], "agreement": {"margin": 0.03, "all methods": {"on_each_member's_sign": {"agree": 2, "disagree": 1}, "on_each_pair's_order": {"agree": 3, "disagree": 0}}, "rev-vdW-DF2 against r²SCAN+rVV10": {"on_each_member's_sign": {"agree": 2, "disagree": 0, "too_close_to_tell": 1}, "on_each_pair's_order": {"agree": 3, "disagree": 0}, "mean_difference": 0.0333, "mean_absolute_difference_as_percent_of_the_mean_size": 5.2, "mean_absolute_difference_in_changes_between_members_as_percent_of_their_mean_size": 3.6}, "optB88-vdW against r²SCAN+rVV10": {"on_each_member's_sign": {"agree": 2, "disagree": 0, "too_close_to_tell": 1}, "on_each_pair's_order": {"agree": 3, "disagree": 0}, "mean_difference": 0.0567, "mean_absolute_difference_as_percent_of_the_mean_size": 8.9, "mean_absolute_difference_in_changes_between_members_as_percent_of_their_mean_size": 1.8}, "HSE06-D3(BJ) against r²SCAN+rVV10": {"on_each_member's_sign": {"agree": 2, "disagree": 1}, "on_each_pair's_order": {"agree": 3, "disagree": 0}, "mean_difference": 0.0767, "mean_absolute_difference_as_percent_of_the_mean_size": 12.0, "mean_absolute_difference_in_changes_between_members_as_percent_of_their_mean_size": 6.6}, "ωB97M-V against r²SCAN+rVV10": {"on_each_member's_sign": {"agree": 2, "disagree": 1}, "on_each_pair's_order": {"agree": 3, "disagree": 0}, "mean_difference": 0.167, "mean_absolute_difference_as_percent_of_the_mean_size": 26.2, "mean_absolute_difference_in_changes_between_members_as_percent_of_their_mean_size": 3.6}}}, {"quantity": "the fastest reaction's barrier from the bound molecule, in eV", "methods_and_checks": ["Each member is the first loss from one small, full layer, of a molecule from its better-held half (or of the nearest pairs, for a disulfide). A molecule's going back as it came is left out of the losses by heat. Which sorts were searched depends on what lies near those molecules, such as a proton of the face's, so a difference between members may be their packings' doing. A lower path, or another reaction altogether, may exist. Plane-wave PAW DFT on slabs in the DFT code. Learned potentials proposed the structures, r²SCAN+rVV10 converged them, and any other method is a single point on those. Energies have no zero-point terms. The fastest of the searched reactions is taken for each member, by transition-state theory at 250 °C and 10 Pa, so its sort can change along the series. No rate can exceed the gas's collisions with a site. A star marks what is bound to the surface, and an amorphous face is one small patch, whose sites may not be typical. A product can fall back until its by-product leaves, or until a further step uses it up, which is assumed to take a second. An H atom that splits off an arriving molecule on a metal is assumed not to return. This method's transition states missed our check against measurements: r²SCAN+rVV10 put 18 of 19, mostly of small molecules on silicon and metals, lower against the gas than experiments do, and was off by 0.38 eV on average (76% of their mean size, or 3.7 decades in a rate at 250 °C), and rev-vdW-DF2 by 0.30 eV (59%). A second check judged r²SCAN+rVV10's mean errors by pass marks that we fixed beforehand. Its measurements are mostly of small molecules, and its desorptions mostly of weakly bound ones, near 200 K. The 55 free-energy barriers to desorption from metals were 22% off, mostly too high, which passes, but is no better than guessing one value for all (rev-vdW-DF2 was 30% off, mostly too low, and misses). Without Au and Ag r²SCAN+rVV10's error is 32%, which would miss. The 31 on bare oxides and graphite were 18% off, which passes (rev-vdW-DF2 was 29% off, and misses). The 20 prefactors of desorption were 1.5 decades off, mostly too high, which only just passes, but is no better than guessing one value for all. The 16 free-energy barriers to a first reaction on metals were 26% off, mostly too low, which misses (rev-vdW-DF2 was 26% off, mostly too low, and misses). The 14 free-energy barriers to a layer's decomposition on metals were 51% off, mostly too high, which misses, and is no better than guessing one value for all (rev-vdW-DF2 was 50% off, and misses). The worst was four times too high, in a perfect layer that left its fragments no free site, and 3 more layers gave no value. The 10 chances that a precursor reacts at a collision were 4.2 decades off, too high in 8, which misses, and is no better than guessing one value for all (rev-vdW-DF2 was 4.0 decades off, too high in 8, and misses). About half of those references are our estimates from the dose that saturates a face, whereas the calculation is for its best site. The 12 chances that H₂ or CH₄ reacts at a collision with a metal were 1.6 decades off, too high in 12, which passes (rev-vdW-DF2 was 1.0 decades off, too high in 10, and passes). The 43 full layers' densities were 27% off, which misses. On metals the outcome was right for 42 of 43 molecules that react on heating, and 18 of 27 that leave whole, which misses. Another 5 of its slowest cases hadn't ended. No rate was checked for a precursor of Mo, Ru or Hf, on a native oxide, or for any precursor on a layer. These are calculated steps on ideal slabs, and no forecast of whether or where a film grows, even where the methods agree. A rule that we built on such steps called 22 of 50 published cases of selective deposition rightly (44%), where always saying “no selectivity” gets 25."], "members": [{"member": "H₂ [hydrogen]", "note": "C₂H₃O₂* + H₂ → AcOH + H*. The layer is crowded, in that its weakest molecule gains 0.3 eV less than a lone one in r²SCAN+rVV10. Any one molecule's loss can relieve that, so a fast loss may only thin the layer.", "r²SCAN+rVV10": 1.68, "rev-vdW-DF2": 1.69, "optB88-vdW": 1.8, "HSE06-D3(BJ)": 1.72, "ωB97M-V": 1.88}, {"member": "H₂O [water]", "note": "C₂H₃O₂* + H₂O → AcOH + OH*. One of its bonds parts where no saddle was located, so its saddle is that of another stage. The layer is crowded, in that its weakest molecule gains 0.3 eV less than a lone one in r²SCAN+rVV10. Any one molecule's loss can relieve that, so a fast loss may only thin the layer.", "r²SCAN+rVV10": 0.53, "rev-vdW-DF2": 0.53, "optB88-vdW": 0.59, "HSE06-D3(BJ)": 0.57, "ωB97M-V": 0.64}, {"member": "NH₃ [ammonia]", "note": "C₂H₃O₂* + NH₃ → AcOH + NH₂*. A stretch of its way has no located saddle, and a higher one may lie there. In r²SCAN+rVV10 its products lie 0.25 eV above that top, which can matter more to its rate. The layer is crowded, in that its weakest molecule gains 0.3 eV less than a lone one in r²SCAN+rVV10. Any one molecule's loss can relieve that, so a fast loss may only thin the layer.", "r²SCAN+rVV10": 0.77, "rev-vdW-DF2": 0.79, "optB88-vdW": 0.88, "HSE06-D3(BJ)": 0.81, "ωB97M-V": 0.85}], "agreement": {"margin": 0.03, "all methods": {"on_each_member's_sign": {"agree": 3, "disagree": 0}, "on_each_pair's_order": {"agree": 3, "disagree": 0}}, "rev-vdW-DF2 against r²SCAN+rVV10": {"on_each_member's_sign": {"agree": 3, "disagree": 0}, "on_each_pair's_order": {"agree": 3, "disagree": 0}, "mean_difference": 0.01, "mean_absolute_difference_as_percent_of_the_mean_size": 1.0, "mean_absolute_difference_in_changes_between_members_as_percent_of_their_mean_size": 1.7}, "optB88-vdW against r²SCAN+rVV10": {"on_each_member's_sign": {"agree": 3, "disagree": 0}, "on_each_pair's_order": {"agree": 3, "disagree": 0}, "mean_difference": 0.0967, "mean_absolute_difference_as_percent_of_the_mean_size": 9.7, "mean_absolute_difference_in_changes_between_members_as_percent_of_their_mean_size": 5.2}, "HSE06-D3(BJ) against r²SCAN+rVV10": {"on_each_member's_sign": {"agree": 3, "disagree": 0}, "on_each_pair's_order": {"agree": 3, "disagree": 0}, "mean_difference": 0.04, "mean_absolute_difference_as_percent_of_the_mean_size": 4.0, "mean_absolute_difference_in_changes_between_members_as_percent_of_their_mean_size": 0.0}, "ωB97M-V against r²SCAN+rVV10": {"on_each_member's_sign": {"agree": 3, "disagree": 0}, "on_each_pair's_order": {"agree": 3, "disagree": 0}, "mean_difference": 0.13, "mean_absolute_difference_as_percent_of_the_mean_size": 13.1, "mean_absolute_difference_in_changes_between_members_as_percent_of_their_mean_size": 10.4}}}, {"quantity": "the fastest reaction's effective free-energy barrier G at 250 °C and 10 Pa, in eV, such that its rate for a site is (kT/h) exp(−G/kT)", "methods_and_checks": ["Each member is the first loss from one small, full layer, of a molecule from its better-held half (or of the nearest pairs, for a disulfide). A molecule's going back as it came is left out of the losses by heat. Which sorts were searched depends on what lies near those molecules, such as a proton of the face's, so a difference between members may be their packings' doing. A lower path, or another reaction altogether, may exist. Plane-wave PAW DFT on slabs in the DFT code. Learned potentials proposed the structures, r²SCAN+rVV10 converged them, and any other method is a single point on those. Energies have no zero-point terms. The fastest of the searched reactions is taken for each member, by transition-state theory at 250 °C and 10 Pa, so its sort can change along the series. No rate can exceed the gas's collisions with a site. A star marks what is bound to the surface, and an amorphous face is one small patch, whose sites may not be typical. A product can fall back until its by-product leaves, or until a further step uses it up, which is assumed to take a second. An H atom that splits off an arriving molecule on a metal is assumed not to return. This method's transition states missed our check against measurements: r²SCAN+rVV10 put 18 of 19, mostly of small molecules on silicon and metals, lower against the gas than experiments do, and was off by 0.38 eV on average (76% of their mean size, or 3.7 decades in a rate at 250 °C), and rev-vdW-DF2 by 0.30 eV (59%). A second check judged r²SCAN+rVV10's mean errors by pass marks that we fixed beforehand. Its measurements are mostly of small molecules, and its desorptions mostly of weakly bound ones, near 200 K. The 55 free-energy barriers to desorption from metals were 22% off, mostly too high, which passes, but is no better than guessing one value for all (rev-vdW-DF2 was 30% off, mostly too low, and misses). Without Au and Ag r²SCAN+rVV10's error is 32%, which would miss. The 31 on bare oxides and graphite were 18% off, which passes (rev-vdW-DF2 was 29% off, and misses). The 20 prefactors of desorption were 1.5 decades off, mostly too high, which only just passes, but is no better than guessing one value for all. The 16 free-energy barriers to a first reaction on metals were 26% off, mostly too low, which misses (rev-vdW-DF2 was 26% off, mostly too low, and misses). The 14 free-energy barriers to a layer's decomposition on metals were 51% off, mostly too high, which misses, and is no better than guessing one value for all (rev-vdW-DF2 was 50% off, and misses). The worst was four times too high, in a perfect layer that left its fragments no free site, and 3 more layers gave no value. The 10 chances that a precursor reacts at a collision were 4.2 decades off, too high in 8, which misses, and is no better than guessing one value for all (rev-vdW-DF2 was 4.0 decades off, too high in 8, and misses). About half of those references are our estimates from the dose that saturates a face, whereas the calculation is for its best site. The 12 chances that H₂ or CH₄ reacts at a collision with a metal were 1.6 decades off, too high in 12, which passes (rev-vdW-DF2 was 1.0 decades off, too high in 10, and passes). The 43 full layers' densities were 27% off, which misses. On metals the outcome was right for 42 of 43 molecules that react on heating, and 18 of 27 that leave whole, which misses. Another 5 of its slowest cases hadn't ended. No rate was checked for a precursor of Mo, Ru or Hf, on a native oxide, or for any precursor on a layer. These are calculated steps on ideal slabs, and no forecast of whether or where a film grows, even where the methods agree. A rule that we built on such steps called 22 of 50 published cases of selective deposition rightly (44%), where always saying “no selectivity” gets 25."], "members": [{"member": "H₂ [hydrogen]", "note": "C₂H₃O₂* + H₂ → AcOH + H*. In r²SCAN+rVV10 that rate is 10^-13.8 s⁻¹. The layer is crowded, in that its weakest molecule gains 0.3 eV less than a lone one in r²SCAN+rVV10. Any one molecule's loss can relieve that, so a fast loss may only thin the layer.", "r²SCAN+rVV10": 2.79, "rev-vdW-DF2": 2.78, "optB88-vdW": 2.85, "HSE06-D3(BJ)": 2.81, "ωB97M-V": 2.97}, {"member": "H₂O [water]", "note": "C₂H₃O₂* + H₂O → AcOH + OH*. One of its bonds parts where no saddle was located, so its saddle is that of another stage. In r²SCAN+rVV10 that rate is 10^1.0 s⁻¹. The layer is crowded, in that its weakest molecule gains 0.3 eV less than a lone one in r²SCAN+rVV10. Any one molecule's loss can relieve that, so a fast loss may only thin the layer.", "r²SCAN+rVV10": 1.25, "rev-vdW-DF2": 1.31, "optB88-vdW": 1.33, "HSE06-D3(BJ)": 1.38, "ωB97M-V": 1.44}, {"member": "NH₃ [ammonia]", "note": "C₂H₃O₂* + NH₃ → AcOH + NH₂*. A stretch of its way has no located saddle, and a higher one may lie there. In r²SCAN+rVV10 its products lie 0.25 eV above that top, which can matter more to its rate. In r²SCAN+rVV10 that rate is 10^-2.5 s⁻¹. The layer is crowded, in that its weakest molecule gains 0.3 eV less than a lone one in r²SCAN+rVV10. Any one molecule's loss can relieve that, so a fast loss may only thin the layer.", "r²SCAN+rVV10": 1.61, "rev-vdW-DF2": 1.65, "optB88-vdW": 1.66, "HSE06-D3(BJ)": 1.69, "ωB97M-V": 1.75}], "agreement": {"margin": 0.05, "all methods": {"on_each_member's_sign": {"agree": 3, "disagree": 0}, "on_each_pair's_order": {"agree": 3, "disagree": 0}}, "rev-vdW-DF2 against r²SCAN+rVV10": {"on_each_member's_sign": {"agree": 3, "disagree": 0}, "on_each_pair's_order": {"agree": 3, "disagree": 0}, "mean_difference": 0.03, "mean_absolute_difference_as_percent_of_the_mean_size": 1.9, "mean_absolute_difference_in_changes_between_members_as_percent_of_their_mean_size": 4.5}, "optB88-vdW against r²SCAN+rVV10": {"on_each_member's_sign": {"agree": 3, "disagree": 0}, "on_each_pair's_order": {"agree": 3, "disagree": 0}, "mean_difference": 0.0633, "mean_absolute_difference_as_percent_of_the_mean_size": 3.4, "mean_absolute_difference_in_changes_between_members_as_percent_of_their_mean_size": 1.9}, "HSE06-D3(BJ) against r²SCAN+rVV10": {"on_each_member's_sign": {"agree": 3, "disagree": 0}, "on_each_pair's_order": {"agree": 3, "disagree": 0}, "mean_difference": 0.0767, "mean_absolute_difference_as_percent_of_the_mean_size": 4.1, "mean_absolute_difference_in_changes_between_members_as_percent_of_their_mean_size": 7.1}, "ωB97M-V against r²SCAN+rVV10": {"on_each_member's_sign": {"agree": 3, "disagree": 0}, "on_each_pair's_order": {"agree": 3, "disagree": 0}, "mean_difference": 0.17, "mean_absolute_difference_as_percent_of_the_mean_size": 9.0, "mean_absolute_difference_in_changes_between_members_as_percent_of_their_mean_size": 3.2}}}]}